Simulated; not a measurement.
{"formula": "LaAu2Al4Si", "space_group": "P4/nmm", "property": "plasma frequency and Fermi velocity", "method": {"name": "r²SCAN", "program": "The DFT code and BoltzTraP2 26.3.1", "known_error": "In our tests on 28 metals, its plasma frequencies missed the measured ones by 13% in the median and were mostly too high, most of all in the magnets Fe and FeSn, at 1.7 and 2.6 times the measured."}, "notes": ["BoltzTraP2 interpolated the bands from 432 irreducible k-points. The sums over the Fermi surface are at 300 K, without spin–orbit coupling. The plasma frequency is Drude's, unscreened. All electrons are taken to have one mean free path λ, which isn't calculated. Correlations that make electrons heavier are left out."], "values": {"plasma_frequency_eV": 4.1, "rms_fermi_velocity_1e5_m_per_s": 8.0, "resistivity_times_mean_free_path_1e-16_ohm_m2": 25.5, "lowest_plasma_frequency_eV": 3.04, "highest_plasma_frequency_eV": 4.53, "resistivity_times_mean_free_path_along_best_axis_1e-16_ohm_m2": 21.9, "resistivity_times_mean_free_path_along_worst_axis_1e-16_ohm_m2": 38.1}, "structure": {"origin_choice": 2, "cell": {"a": 6.103, "c": 8.241}, "sites": [["La", "2a", 0.75, 0.25, 0], ["Au", "2b", 0.75, 0.25, 0.5], ["Au", "2c", 0.25, 0.25, 0.1523], ["Al", "8j", -0.0006, -0.0006, 0.6763], ["Si", "2c", 0.25, 0.25, 0.8516]], "relaxed_in": "r²SCAN", "starting_structure": "a calculated one from the Open Quantum Materials Database"}, "ground_state": {"method": "r²SCAN", "program": "dft", "energy_above_hull_meV_per_atom": 0, "magnetic_order": "none"}, "notes_on_the_results": {"notes": ["The plasma frequency is 4.53 eV in the ab plane and 3.04 along c, with a root mean square of 4.10. On their own k-mesh, these sums have 0.19 states per eV and atom at the Fermi level.", "The resistivity times λ is 21.9 × 10⁻¹⁶ Ω m² in the ab plane and 38.1 along c, with a harmonic mean of 25.5."]}, "run_times": {"this_property": ["r²SCAN single point with band energies, 7 runs (16 atoms, 150 k-points): from 9 s (bands at 39 k-points) to 60 s (bands at 320 k-points) on 16 vCPUs (AMD EPYC), summing to 2.9 min.", "BoltzTraP2, band interpolation and Boltzmann transport, 4 runs (16 atoms): from 6 s (6 bands, 75 irreducible k-points) to 10 s (6 bands, 189 irreducible k-points) on 4 vCPUs (AMD EPYC), summing to 30 s.", "Together these used 48 vCPU-minutes."]}}